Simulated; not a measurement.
{"property": "migration barrier of a dopant or an impurity", "host": "HfZrO4", "host_structure": "ordered ferroelectric", "guest": "Sb", "defect": "interstitial Sb", "charge": -1, "unpaired_electrons": 0, "choice_of_charge": "A rough first look in r²SCAN tried the charges +5, +3, +1 and −1. This one was taken as the lowest of those over part of the gap. It needn't be the stable one at a given Fermi level.", "definition": "The highest point of the lowest path that was found on which the guest can travel without end in at least one direction, counted from the defect's lowest form (a form is a relaxed local minimum), at a fixed charge and spin. As for diffusion in equilibrium, the path needn't pass through that form, though a guest that starts there has to get out of it first. The guest may take a host atom's site while that atom stays beside it (within 3.3 Å for the lowest form, unless the path has a lower one, and about 4.7 Å on the way, or 0.3 Å more in the larger cell). It leaves out the energy to form the defect, and any trapping at others.", "method": "Plane-wave PAW DFT in our DFT code, on the host's r²SCAN lattice, with the supercell fixed and all atoms free. Forms were relaxed from many starts and joined by climbing-image elastic bands, in r²SCAN at 420 eV, in 96 sites with one mean-value k-point. The search then went on from its low forms and hops in 240 sites with the Γ point. In all it took 249 relaxations and 297 bands in r²SCAN. r²SCAN's barrier is from single points on the deciding structures, at 520 eV with one mean-value k-point. HSE06's adds to each of those the change from r²SCAN to HSE06 in the 96-site cell, where both relaxed the forms and the bands. HSE06 had no search of its own. The barrier has no spin polarisation. Single points at 420 eV, with the searches' k-points, then tested the lowest form and the highest saddle against r²SCAN's triplet and, if that lay under 2.5 eV above, against a start with opposite spins. Warnings about magnetism can come from those. A charged cell has a uniform background, and no correction, which would nearly cancel in a barrier. There is no zero-point, thermal, spin–orbit or added dispersion term.", "known_errors": "Against measured barriers of interstitials, r²SCAN missed 13 in covalent semiconductors, mostly silicon, by 0.11 eV on average (at worst 0.75 too low); 5 of H, Li and He in TiO₂, SnO₂ and In₂O₃ by 0.42 eV on average (at worst 1.15 too low); and 10 loosely measured ones, most in nitrides, by 0.43 eV on average (at worst 1.15 too low). HSE06 did about as well. None was of a halogen or in HfO₂, ZrO₂ or Al₂O₃, and a measured barrier can include trapping or be along a harder direction. The search can miss a lower form or path. A second one, with other random starts and twice the effort, moved 3 of 97 barriers by over 0.1 eV. VASP, on the same structures, came within 0.02 eV of 18 r²SCAN barriers of closed-shell defects in hosts with a gap, on average, and 0.11 at worst.", "doubts": ["Some of these results are doubtful; see the notes after them."], "migration_barrier_eV": {"r2SCAN": 1.13, "HSE06": 1.1}, "r2SCAN_barrier_is_for_travel": "along [0 0 1]", "directions": {"about": "These are r²SCAN's as relaxed, and those by extent count from form A. Directions and planes are in the conventional cell, and stand for their equivalents, which together may span more dimensions than one path does. All but the lowest had a lighter search, and so are upper bounds.", "r2SCAN_barriers_by_extent_of_travel_eV": {"along [0 0 1]": 1.13, "within the (0 1 0) plane": 1.36, "in all three dimensions": 2.75}}, "path": {"about": "Structures and energies here are r²SCAN's as relaxed, before the final single points, and energies count from form A. A letter stands for all of a form's copies by symmetry, and a hop may be taken either way. Up to five of the lowest forms are listed, with those on the path. Other atoms than those named may lie well off their sites.", "forms": {"A": {"r2SCAN_energy_eV": 0.0, "is": "Sb 0.8 Å from a site of O, with a displaced O atom 2.7 Å from it. Nearest to the guest are 1 O at 2.09 Å and 1 Hf at 2.59 Å."}, "B": {"r2SCAN_energy_eV": 0.19, "is": "Sb 0.8 Å from a site of O, with a displaced O atom 2.7 Å from it. Nearest to the guest are 1 O at 2.10 Å and 1 Zr at 2.60 Å."}, "C": {"r2SCAN_energy_eV": 0.41, "is": "Sb 0.8 Å from a site of O, with a displaced O atom 2.1 Å from it. Nearest to the guest are 1 O at 2.09 Å and 1 Zr at 2.57 Å."}, "D": {"r2SCAN_energy_eV": 0.42, "is": "Sb between the sites, with a displaced Hf atom 2.7 Å from it. Nearest to the guest are 2 O at 2.13 to 2.31 Å."}, "E": {"r2SCAN_energy_eV": 0.44, "is": "Sb 0.6 Å from a site of O, with a displaced O atom 2.1 Å from it. Nearest to the guest are 1 O at 2.11 Å, 2 O at 2.57 to 2.62 Å and 1 Hf at 2.63 Å."}, "F": {"r2SCAN_energy_eV": 0.65, "is": "Sb between the sites. Nearest to the guest are 3 O at 2.20 to 2.46 Å, 2 Zr at 2.55 to 2.70 Å and 1 Hf at 2.63 Å."}, "G": {"r2SCAN_energy_eV": 0.69, "is": "Sb 1.0 Å from a site of O, with a displaced O atom 2.3 Å from it. Nearest to the guest are 2 O at 2.25 to 2.33 Å, 2 Zr at 2.54 to 2.66 Å, 1 Hf at 2.74 Å and 1 O at 2.80 Å."}, "H": {"r2SCAN_energy_eV": 0.73, "is": "Sb between the sites, with a displaced O atom 2.4 Å from it. Nearest to the guest are 2 O at 2.25 to 2.39 Å, 2 Zr at 2.55 to 2.69 Å, 1 Hf at 2.73 Å and 1 O at 2.79 Å."}, "I": {"r2SCAN_energy_eV": 0.76, "is": "Sb 1.0 Å from a site of O, with a displaced O atom 2.1 Å from it. Nearest to the guest are 2 O at 2.14 to 2.28 Å and 2 Zr at 2.62 to 2.66 Å."}}, "hops": [{"hop": 1, "between": ["G", "B"], "largest_moves": "O by 1.3 Å and Sb by 0.6 Å", "r2SCAN_energies_along_it_eV": [0.69, 0.75, 0.6, 0.32, 0.19]}, {"hop": 2, "between": ["H", "G"], "largest_moves": "O by 0.8 Å", "r2SCAN_energies_along_it_eV": [0.73, 0.76, 0.79, 0.76, 0.69]}, {"hop": 3, "between": ["H", "F"], "largest_moves": "O by 1.5 Å and Sb by 1.0 Å", "r2SCAN_energies_along_it_eV": [0.73, 1.0, 0.87, 0.68, 0.67, 0.65]}, {"hop": 4, "between": ["F", "I"], "largest_moves": "Sb by 2.1 Å", "r2SCAN_energies_along_it_eV": [0.65, 0.67, 0.88, 1.03, 1.13, 1.0, 0.8, 0.76], "is_the_highest": true}, {"hop": 5, "between": ["F", "I"], "largest_moves": "O by 1.1 Å and Sb by 0.8 Å", "r2SCAN_energies_along_it_eV": [0.65, 0.77, 1.0, 0.86, 0.76]}], "a_sequence_of_hops_that_repeats": [1, 2, 3, 4, 5, 3, 2, 1], "at_the_highest_saddle": "Nearest to the guest are 1 O at 2.09 Å, 1 O at 2.44 Å and 2 Zr at 2.54 to 2.61 Å.", "r2SCAN_top_of_the_lowest_path_found_that_passes_through_A_as_relaxed_eV": 1.28}, "r2SCAN_as_relaxed_by_sites_in_the_supercell_eV": {"96": 1.31, "240": 1.13, "96, for the larger cell's form and saddle": 1.31}, "structures": {"about": "The cells are the host's r²SCAN ones. The atoms are those within 4.5 Å of the guest, in Å from it, as r²SCAN relaxed them. The saddle needn't lie beside the lowest form.", "space_group": "Pc (7)", "conventional_cell_ang": [[5.079, 0.0, 0.0], [0.0, 5.051, 0.0], [-0.016, 0.0, 5.266]], "supercell_ang": [[10.173, -10.103, -5.266], [-10.173, -10.103, 5.266], [-5.046, -10.103, -10.531]], "lowest_form": ["Sb 0.00 0.00 0.00", "O -1.12 -0.18 1.76", "Hf 0.38 2.53 0.37", "O 0.76 1.33 2.19", "Zr -2.52 -1.10 0.01", "Hf 0.31 -1.20 -2.56", "O 2.12 -0.07 -1.94", "O -1.28 -2.48 0.93", "O 1.44 -2.05 1.56", "Zr 2.83 -0.96 -0.11", "O -1.00 -2.38 -1.52", "Hf 0.48 -0.75 2.97", "O 2.92 0.96 0.59", "O 1.55 -2.50 -1.25", "O -1.02 2.77 -1.33", "O -0.43 0.61 -3.16", "O -3.20 0.69 0.80", "O 1.63 2.79 -1.17", "Hf 0.30 -3.42 0.17", "O -3.03 -0.06 -1.82", "O -1.12 3.21 1.48", "Zr -2.36 1.63 2.54", "Zr -2.27 1.63 -2.66", "Zr 2.80 1.73 2.48", "O 1.70 3.51 1.51", "O 2.43 -0.09 3.40", "Zr 2.84 1.68 -2.70", "O -3.64 -2.06 1.57"], "highest_saddle": ["Sb 0.00 0.00 0.00", "O -2.01 -0.55 -0.18", "O 2.12 0.32 1.17", "Zr -0.77 -2.25 -0.89", "Zr -0.60 1.42 2.12", "Hf 2.32 1.20 -0.69", "O 2.36 -0.72 -1.40", "O 0.71 2.70 0.73", "O 0.71 -2.82 0.44", "O -1.44 -0.42 2.66", "O -1.29 -0.75 -2.71", "O -1.90 2.35 0.77", "O 0.83 2.13 -2.17", "O -1.79 1.99 -1.87", "Hf 2.06 -1.54 2.03", "Hf -3.23 1.07 -0.58", "O -1.90 -2.85 0.80", "Zr -0.49 3.39 -0.84", "Zr -0.54 1.00 -3.46", "O 0.71 -2.94 -2.19", "O 1.22 -0.47 3.68", "Hf -3.07 -1.50 1.97", "O 0.76 2.21 3.30", "O 3.23 -2.57 0.63", "Hf 2.10 -1.64 -3.21", "O -4.01 0.11 1.16", "O 1.34 0.07 -3.99", "O 3.30 2.63 0.56", "O 0.72 -2.90 3.09", "O 4.34 0.41 -0.26", "O -2.02 -3.23 -2.15", "O -4.07 -0.47 -1.63", "Zr -0.48 -4.04 1.82"]}, "notes_on_the_results": {"doubts": ["In r²SCAN a form with the displaced host atom further from the guest, or the host further rearranged, lies up to 0.4 eV below the lowest compact form. It isn't the zero here, so the barrier may be too low by that much, or the defect may break up before it travels."]}, "warnings_in_any_run_including_those_set_aside": {"cutoff_below_recommended": "The cutoff of 420 eV is below the recommended 500 eV.", "changed_orbitals": "An atom's p, d or f electrons moved to other orbitals or atoms between two SCF runs.", "barrier_in_doubt": "The path is highest at an end point, so it has no barrier, to the accuracy of force_tolerance.", "neb_end_point": "The first end point is at least 0.185 eV higher than another geometry on the same side of the energy maximum, so the barrier from this end point is underestimated.", "lost_moment": "An atom or the cell lost its initial magnetic moment."}, "run_times": ["a first look at one charge, with several r²SCAN relaxations side by side, in our DFT code (97 atoms): 450 s on 16 vCPUs (AMD EPYC).", "a stretch of the search, which is many r²SCAN relaxations and elastic bands, in our DFT code, 11 runs (97 to 241 atoms): 3,144 to 6,651 s each on 16 vCPUs (AMD EPYC).", "r²SCAN single point, in our DFT code, 2 runs (97 atoms): 29 to 40 s each on 16 vCPUs (AMD EPYC).", "r²SCAN single point, at the higher cutoff and on the finer mesh, in our DFT code, 6 runs (241 atoms): 88 to 106 s each on 16 vCPUs (AMD EPYC).", "relaxations in r²SCAN and then in HSE06, in our DFT code, 2 runs (97 atoms): 157 to 190 s each on 16 vCPUs (AMD EPYC).", "elastic bands in r²SCAN and then in HSE06, with their ends' relaxations, in our DFT code, 4 runs (97 atoms): 577 to 1,358 s each on 16 vCPUs (AMD EPYC).", "HSE06 single point, in our DFT code (97 atoms): 86 s on 16 vCPUs (AMD EPYC).", "r²SCAN single points that test a closed shell against spin-polarised states, in our DFT code (241 atoms): 463 s on 16 vCPUs (AMD EPYC).", "r²SCAN and HSE06 single points that test a closed shell against spin-polarised states, in our DFT code, 2 runs (97 atoms): 471 to 623 s each on 16 vCPUs (AMD EPYC)."]}